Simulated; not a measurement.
{"formula": "Cu2MgMnS4", "space_group": "I-42m", "property": "magnetic ground state among collinear orders", "method": {"name": "r²SCAN", "program": "dft", "known_error": "On metals of V to Ni other than oxides and halides in our tests, it told rightly whether a magnet has a net moment or is an antiferromagnet in 82 of 96, made strong magnets' net moments 14% too large on average, and gave moments to 13 of 22 that have no magnetic order. Its competing phases and elements may have used any of our builds. Put on one zero, their energies agreed within 0.13 meV per atom in nine of ten, but about one magnetic run in fifty ended in another state."}, "notes": ["The moments are spins alone, and a site's is that within a sphere whose radius is about 0.4 of its atom's shortest bond.", "The polarisation is averaged over about 0.1 eV.", "Without a U, r²SCAN can turn an insulating sulfide or selenide with moments into a metal, as r²SCAN did GaV₄S₈ in our tests, though most such metals had no gap in HSE06 either.", "r²SCAN can give a metal moments that are too large, or that the real one lacks, and can choose the wrong order."], "caution": "Some of these results are doubtful; see the notes after them.", "structure": {"cell": {"a": 5.401, "c": 10.584}, "sites": [["Cu", "4d", 0, 0.5, 0.25], ["Mg", "2a", 0, 0, 0], ["Mn", "2b", 0, 0, 0.5], ["S", "8i", 0.2377, 0.2377, 0.3672]], "relaxed_in": "r²SCAN", "starting_structure": "a calculated one from the Alexandria database"}, "values": {"magnetic_order": "ferrimagnetic", "kind_of_order_is_decided_in_this_method": true, "net_moment_μB_per_formula_unit": 3.0, "magnetisation_T": 0.23, "site_moments_μB": {"Cu": -0.28, "Mn": 3.62, "S": -0.1}, "spin_polarisation_at_fermi_level_percent": 100, "whole_band_gap_of_the_insulating_spin_eV": 2.22, "list_of_orders": [{"order": "parallel spins on Mn with Cu opposed", "energy_meV_per_magnetic_atom": 0}, {"order": "spins opposed in 1/4 of the Mn–Mn pairs at 5.40 Å and 1/4 at 6.53 Å", "energy_meV_per_magnetic_atom": 74}, {"order": "spins opposed in half of the Mn–Mn pairs at 5.40 Å and half at 6.53 Å", "energy_meV_per_magnetic_atom": 134}, {"order": "spins opposed in all of the Mn–Mn pairs at 5.40 Å and half at 6.53 Å", "energy_meV_per_magnetic_atom": 138}]}, "ground_state": {"method": "r²SCAN", "program": "dft", "energy_above_hull_meV_per_atom": 58}, "notes_on_the_results": {"notes": ["By their coarse meshes of k-points, the list's energies can be several meV off.", "No state is clearly lower than this one, of those found from seven collinear starts. The list's distances and energies, per Mn, are from rougher runs with fewer k-points, on the structure relaxed from parallel spins. With the two compared states relaxed and with the full k-points, the best other state of short period whose large spins aren't parallel (spins opposed in half of the pairs at 5.40 Å and half at 6.53 Å) lies 131 meV per Mn higher. An order that turns over less often, as with two layers up and two down, or unevenly, as with one spin in four, lies closer to parallel spins, at +74 meV per Mn in the rougher runs, but isn't counted as the best other state. The list leaves out further states, from +203 up.", "The Mn ions lie on a symmetry axis and, by a rough count from the net moment, may have their d level partly filled. Uniform strains that split it led to no clearly lower state, but no run started from a Jahn–Teller distortion that alternates from ion to ion. So r²SCAN could have missed a gap that needs such a distortion, or an order of the orbitals or charges.", "It is a half-metal, with its gap in the minority spin."]}}